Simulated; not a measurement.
{"formula": "Bi2CrSe4Cl", "space_group": "C2/m", "property": "magnetocrystalline anisotropy and orbital moments", "method": {"name": "r²SCAN with spin–orbit coupling, in the projected form, by second variation", "program": "dft", "known_error": "On insulators with first-row d³ or high-spin d⁵ ions in our tests, it missed the measured anisotropy by up to 0.35 meV per magnetic atom. On eight of those in the DFT code, second variation missed by up to 0.13 meV, which was half of that crystal's measured value, and gave the wrong sign for one with a tiny anisotropy. r²SCAN has no unique form for spins that can tilt. On 60 random magnets with small cells, in the DFT code but with older PAW data and coarser k-meshes, the spin–orbit part in its multicollinear form, which we trust less, differed from the projected form's by a median of 21%, and had the other sign for 6. In the projected form, second variation came within 10% of self-consistent runs for 56 of the 58 of those that had both."}, "notes": ["With so heavy an element, second variation can be a third off a self-consistent result.", "The anisotropy is for 0 K, and includes the dipolar energy. We haven't tested the orbital moments against measurements.", "An element's sites are numbered as they come in the structure.", "The remaining notes are on the crystal's structure and ground state.", "Without spin–orbit coupling, the gap in r²SCAN+rVV10 of a compound of Pb, Bi or Po can be far wider than the real one, as it is in PbTe and Bi₂Te₃.", "With spin–orbit coupling a gap in r²SCAN+rVV10 is usually too narrow, so it needn't be nearer the real one than the gap without.", "r²SCAN+rVV10 can choose the wrong magnetic order, or give one to a crystal that really has none."], "caution": "Some of these results are doubtful; see the notes after them.", "structure": {"cell": {"a": 12.432, "b": 3.911, "c": 8.998, "beta": 116.66}, "sites": [["Bi", "4i", 0.2027, 0, 0.7272], ["Cr", "2a", 0, 0, 0], ["Se", "4i", 0.1526, 0, 0.3072], ["Se", "4i", 0.3859, 0, 0.0538], ["Cl", "2d", 0, 0.5, 0.5]], "relaxed_in": "r²SCAN+rVV10", "starting_structure": "a calculated one, made by putting other elements into a structure from the Materials Project or the Crystallography Open Database and relaxing it with the learned potential PET-OMat"}, "values": {"anisotropy_constant_MJ_per_m3": 0.18, "anisotropy_energy_meV_per_magnetic_atom": 0.22, "easy_axis": "[1 0 0.97]", "hard_axis": "[−0.27 0 1]", "direction_is_clear_of_the_known_error": false, "orbital_moments_μB": {"spins along [1 0 0.97]": {"Bi": -0.002, "Cr": -0.009, "Se1": 0.002, "Se2": 0.003}, "spins along b": {"Bi": -0.009, "Cr": -0.025, "Se1": 0.0, "Se2": -0.001}}}, "ground_state": {"method": "r²SCAN+rVV10", "program": "dft", "energy_above_hull_meV_per_atom": 12, "magnetic_order": "antiferromagnetic"}, "notes_on_the_results": {"notes": ["In the calculated order, spins are parallel out to 3.91 Å, and opposed in all of the Cr–Cr pairs at 6.52 Å and in none at 7.82 Å. The real crystal's pattern can be another.", "Spin–orbit coupling is added to the collinear state by second variation. In r²SCAN the spin moments within atomic spheres are Cr ±2.94, Se1 ±0.03, Se2 ±0.06 μB. Without spin–orbit coupling, and on a rough k-mesh, the gap is about 1.2 eV.", "The easiest direction comes out as [1 0 0.97]. Spins along b cost 0.221 meV per magnetic atom more, and along [−0.27 0 1], the hardest, 1.778. The barrier between the first two is K = 0.181 MJ/m³, to within about 0.001 from the k-points and their smearing. In our tests on insulators semilocal functionals have missed by as much as this K, so which direction is easiest is in some doubt.", "In meV per magnetic atom, the energy along b less that along [1 0 0.97] is made of +0.252 from spin–orbit coupling in second variation and −0.031 from the dipolar fields between the atoms (without a sample's shape). Half the change in each element's spin–orbit energy is Bi +0.070, Cr +0.034, Se +0.146, Cl −0.001. That splits what two elements cause together equally between them, and would add up to the first part if second order were exact.", "Orbital moments are means over a site's atoms, projected on orthogonalised (Löwdin) atomic orbitals, in second variation, and positive where parallel to the atom's spin.", "The dipolar part is summed over the spin density of the run without spin–orbit coupling. It leaves out each atom's field on itself, taking an atom to be all the points that lie nearest to it. With touching spheres as the atoms, it would be −0.030 meV per magnetic atom, in place of −0.031.", "In its projected form, r²SCAN sees the spin density only along the direction that is being tested, so a tilt of the spins away from that direction has no exchange field.", "The finest k-mesh has 240 points, with a smearing of 0.05 eV. The directions are compared by their free energies at that smearing. The PAW data and the cutoff, of 528 eV, are the defaults of the DFT code."]}, "run_times": {"this_property": ["r²SCAN single point (16 atoms, 30 k-points, spin-polarised): 17 s on 4 vCPUs (Intel Xeon).", "NumPy and SciPy, dipolar sum over the spin density: 8 s on 4 vCPUs (Intel Xeon).", "r²SCAN single point with force-theorem magnetic anisotropy, continued from the converged state, 2 runs (16 atoms, 30 k-points, spin-polarised): 73 s and 2.8 min (240-point k-mesh for the non-self-consistent bands) on 4 vCPUs (Intel Xeon).", "Together these used 18 vCPU-minutes."]}}